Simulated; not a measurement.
{"title": "Diffusion of Cu through WC, by C vacancies", "series": ["Cu in conducting carbides, on a non-metal's site", "Guests in WC, on the C site"], "method": "Plane-wave PAW DFT in our DFT code, in a neutral periodic cell of the ideal crystal, of fixed size, at 0 K, with no zero-point energy or spin–orbit coupling. The learned potential PET-OMat-S 1.0 proposed starting structures, and gives none of the values. r²SCAN relaxed them with quicker settings: a 2×2×2 k-mesh, a smearing of 0.2 eV, coarser grids, larger cores for a host's late metals, and plane waves that fade out around 390 eV. r²SCAN's energies are single points at those structures, on a 6×6×6 mesh (interpolated from a coarser one) with that cutoff at 450 eV and a search for lower electronic and magnetic states, and are extrapolated from a smearing of 0.1 eV to none. PBEsol, RPBE and optB86b-vdW gave single points on the coarse mesh, with spin only where r²SCAN has moments and with those structures stretched to each one's own lattice, and take r²SCAN's correction for the mesh. HSE06 did likewise at r²SCAN's lattice, for r²SCAN's lowest form and highest saddle alone, though a hybrid on so coarse a mesh is unreliable in a conductor.", "search": "The potential found 10 forms and tried 70 paths between them. r²SCAN then made 10 relaxations, screened the saddles that could matter by single points, and made 8 climbing-image elastic bands, from bent starts. No saddle's vibrations were calculated. The search allows one vacancy, within 5.2 Å of the guest, and at most one host atom on a wrong site, so it leaves out clusters of vacancies. This is diffusion through the perfect lattice, while in a real film grain boundaries are often much faster.", "definitions": "The migration barrier is the highest saddle of the lowest path found on which the guest can travel without end, over the defect's lowest form. The pair has to travel as a whole, so the vacancy must also get round the guest, or leave it and come back. A binding energy is positive where the two attract. The activation energies are the highest saddle over the lone guest on its site, with and without the cost of making the vacancy, and hold at low temperature while few guests are paired. But where a vacancy costs less than the binding energy, most guests on these sites are paired in equilibrium, so the one with equilibrium vacancies counts from the pair, and equals the migration barrier. Clusters aren't allowed for. A guest that prefers another sort of site has to pay that difference too. A removed host atom goes to a reservoir at either of two limits. Each is where the host meets that pure element (body-centred cubic W; diamond) or, if that comes first, where the other element's vacancies cost nothing. Each method has its own limits, which are named as in r²SCAN. These are outer bounds, which ignore antisites, the host's other compounds and any that the guest would form. A relaxation volume is by how much the defect would swell the crystal at a fixed shape (which the bulk modulus also assumes), and directions are on the conventional cell's three axes.", "known_errors": "Against measurements, the main method's activation energies with equilibrium vacancies, taken at a pure element's chemical potential or midway between the two and not at these records' narrower limits, were 51% off on average (2.25 eV, and at worst 101% too high, for Mo in MoSi₂) for 10 cases in TiC, ZrC, NbC, NiAl, MoSi₂, TiSi₂, CoSi₂ and TiN, and 9 were too high. That misses our mark for the values. The other functionals erred alike. The cell's size and the search's limits explain a part. The rest, which wasn't tested, is probably that real samples are off stoichiometry, and diffuse by clusters of defects or along boundaries. So diffusion in a real film may be many decades faster. The barrier wasn't checked apart from the other terms. In tests, a final mesh 1.6 times as dense moved 9 barriers by 0.01 eV on average (0.4% of their size, and 0.03 eV at most), and 21 vacancies' formation energies by 0.03 eV on average (1.4% of their size, and 0.13 eV at most). Cells of twice the size moved 14 barriers by 0.09 eV on average (3.0% of their size, and 0.39 eV at most), and 12 vacancies' formation energies by 0.07 eV on average (2.3% of their size, and 0.29 eV at most). VASP in our DFT code's place moved 7 barriers by 0.01 eV on average (0.3% of their size, and 0.02 eV at most), and 4 vacancies' formation energies by 0.01 eV on average (0.3% of their size, and 0.02 eV at most). The search can miss a lower path or form. Of 53 routes that a test searched again, twice as hard and with other potentials, 4 ended with a saddle or a resting form over 0.1 eV lower, and 2 with one that much higher, by up to 23% of the barrier. Binding energies are less sure in proportion. The denser mesh moved 7 of them by 0.03 eV on average (9% of their size, and 0.06 eV at most), and the larger cells moved 10 by 0.04 eV (10%, and 0.14 eV at most).", "host": {"name": "WC", "structure": "WC type", "space_group": "P-6m2 (187)", "r²SCAN lattice constants, Å": [2.913, 2.913, 2.836], "r²SCAN bulk modulus, GPa": 404, "supercell": "128 sites, at least 11.34 Å from their images", "formation energy, eV per atom": {"r²SCAN": -0.23, "PBEsol": -0.25, "RPBE": -0.2, "optB86b-vdW": -0.25}, "r²SCAN mean Bader charges, e": {"W": 1.49, "C": -1.49}, "r²SCAN chemical potentials, in eV from the pure elements'": {"W-rich": {"W": 0.0, "C": -0.46}, "C-rich": {"W": -0.46, "C": 0.0}}}, "values": {"migration barrier, eV": {"r²SCAN": 2.83, "PBEsol": 2.52, "RPBE": 2.5, "optB86b-vdW": 2.56, "HSE06": 3.02}, "vacancy's formation energy, eV": {"against pure C": {"r²SCAN": 2.63, "PBEsol": 2.65, "RPBE": 2.4, "optB86b-vdW": 2.65}, "W-rich": {"r²SCAN": 2.17, "PBEsol": 2.16, "RPBE": 2.0, "optB86b-vdW": 2.16}, "C-rich": {"r²SCAN": 2.63, "PBEsol": 2.65, "RPBE": 2.4, "optB86b-vdW": 2.65}}, "activation energy with equilibrium vacancies, eV": {"W-rich": {"r²SCAN": 4.71, "PBEsol": 4.34, "RPBE": 4.17, "optB86b-vdW": 4.37}, "C-rich": {"r²SCAN": 5.17, "PBEsol": 4.83, "RPBE": 4.58, "optB86b-vdW": 4.87}}, "binding energy of the lowest pair, eV": {"r²SCAN": 0.3, "PBEsol": 0.35, "RPBE": 0.32, "optB86b-vdW": 0.35}, "activation energy at a fixed concentration of vacancies, eV": {"r²SCAN": 2.54, "PBEsol": 2.17, "RPBE": 2.17, "optB86b-vdW": 2.22}, "r²SCAN binding energy of a pair 5.05 Å apart, partly with the quicker settings, eV": -0.03, "the path's highest hop that moves the guest": {"in which": "the guest moves 1.47 Å", "its top over the lowest pair, eV": {"r²SCAN": 0.56, "PBEsol": 0.66, "RPBE": 0.59, "optB86b-vdW": 0.67}}, "directions": "That barrier is for travel within the (0 0 1) plane or any equivalent. A vacancy that goes further than 5.2 Å from the guest wasn't tried, and might open more directions at that barrier.", "migration barrier in all three dimensions (an upper bound), eV": {"r²SCAN": 5.18, "PBEsol": 5.39, "RPBE": 4.98, "optB86b-vdW": 5.29}, "agreement": "r²SCAN, PBEsol, RPBE and optB86b-vdW put the migration barrier from 2.50 to 2.83 eV, a spread of 12% of r²SCAN's value."}, "rates": {"about": "Each is log₁₀ of a rate in s⁻¹, as ν exp(−E/kT) with that functional's energy. ν is 12 THz, the frequency in a sine-shaped well of the limiting hop's r²SCAN height, length and mass. That leaves out the entropy and the number of equivalent hops, which can add two or more decades, and an error of 0.1 eV is 0.75 decades at 400 °C.", "one pair's passages over the highest saddle": {"100 °C": {"r²SCAN": -25.2, "PBEsol": -21.0, "RPBE": -20.6, "optB86b-vdW": -21.6}, "400 °C": {"r²SCAN": -8.1, "PBEsol": -5.8, "RPBE": -5.6, "optB86b-vdW": -6.1}, "800 °C": {"r²SCAN": -0.2, "PBEsol": 1.2, "RPBE": 1.4, "optB86b-vdW": 1.0}}}, "the lowest form, in r²SCAN": {"form": "The guest is on a site of C, 0.12 Å from its centre. Empty site: C (2.8 Å from the guest).", "guest's nearest atoms' distances, Å": {"W": [2.3, 2.3, 2.32, 2.32, 2.37, 2.37], "C": [2.84, 2.85, 2.85, 2.85, 2.97, 2.97]}, "guest's Bader charge, e": -0.57, "guest's Bader volume, Å³": 10.9, "guest's moment, μB": 0.0, "relaxation volume, Å³": 8.4, "atoms around the guest (x y z from it, Å)": "W 1.41 0.94 -1.55; W 1.41 0.93 1.55; W -0.12 -1.76 -1.50; W -0.12 -1.76 1.50; W -1.62 0.88 1.49; W -1.62 0.88 -1.49; C 1.36 2.49 0.00; C 1.33 -2.52 0.00; C -0.12 0.01 -2.85; C -0.12 0.01 2.85; C -1.56 -2.53 0.00; C -1.58 2.52 0.00; C -3.03 0.03 0.00"}, "the highest saddle, in r²SCAN": {"on a hop in which": "an atom of C moves 2.82 Å", "that atom's nearest atoms' distances, Å": {"C": [1.98], "W": [2.05, 2.05, 2.22, 2.22, 2.39, 2.39]}, "guest's nearest atoms' distances, Å": {"W": [2.29, 2.29, 2.36, 2.36, 2.37, 2.37], "C": [2.86, 2.86, 2.92, 2.93]}, "guest's Bader charge, e": -0.6, "guest's Bader volume, Å³": 11.3, "guest's moment, μB": 0.0, "relaxation volume, Å³": 9.8, "atoms around the guest (x y z from it, Å)": "W 1.45 0.82 -1.56; W 1.45 0.82 1.56; W -1.65 0.79 1.49; W -1.65 0.79 -1.49; W -0.13 -1.83 1.49; W -0.13 -1.83 -1.49; C -0.14 -0.09 2.85; C -0.14 -0.09 -2.85; C -1.60 2.44 0.00; C 1.32 -2.61 0.00; C 2.53 1.61 0.00; C -3.05 -0.06 0.00; C -1.57 -2.62 0.00"}, "path": {"about": "Energies here are r²SCAN's with the quicker settings, over form A, which is the lowest with the final ones. These hops can be repeated without end, and each round advances the guest by 2.52 Å along [2 1 0] on average.", "forms": {"A": {"energy, eV": 0.0, "form": "The guest is on a site of C, 0.12 Å from its centre. Empty site: C (2.8 Å from the guest)."}, "B": {"energy, eV": 0.47, "form": "The guest lies off the sites, 1.57 Å from the nearest. Empty sites: C (1.6 Å from the guest), C (1.6 Å from the guest)."}}, "hops": [{"from": "A", "to": "B", "in which": "the guest moves 1.47 Å", "top, eV": 0.53}, {"from": "B", "to": "A", "in which": "the guest moves 1.47 Å", "top, eV": 0.53}, {"from": "A", "to": "A", "in which": "an atom of C moves 2.82 Å", "top, eV": 2.81}, {"from": "A", "to": "A", "in which": "an atom of C moves 2.93 Å", "top, eV": 2.3}]}, "run_times": ["r²SCAN relaxation of the perfect supercell, in our DFT code (128 atoms): 47 s on 16 vCPUs (AMD EPYC).", "r²SCAN single points at the full cutoff, on the fine mesh with a search for lower electronic states, and on the coarse mesh, in our DFT code, 8 runs (127 to 128 atoms): 473 to 1,556 s each on 16 vCPUs (AMD EPYC).", "single points in PBEsol, RPBE, optB86b-vdW, in our DFT code, 4 runs (127 to 128 atoms): 90 to 1,826 s each on 8 vCPUs (AMD EPYC).", "relaxations of a reference crystal or molecule in each functional, in our DFT code, 8 runs (1 to 8 atoms): 5 to 17 s each on 8 vCPUs (AMD EPYC).", "a search for forms and paths with the learned potential PET-OMat-S 1.0, which only proposes structures (127 atoms): 1,063 s on 8 vCPUs (AMD EPYC).", "a stretch of the search for the lowest path, which is many r²SCAN relaxations and elastic bands, in our DFT code (127 atoms): 2,322 s on 16 vCPUs (AMD EPYC).", "single points in HSE06, in our DFT code (127 atoms): 47 s on one H200.", "a search for single sites' forms with the learned potential PET-OMat-S 1.0, which only proposes structures, 2 runs (127 to 128 atoms): 46 to 397 s each on 4 vCPUs (AMD EPYC, Intel Xeon).", "r²SCAN relaxations of one site, in our DFT code, 2 runs (127 to 128 atoms): 54 to 60 s each on 8 vCPUs (AMD EPYC)."]}